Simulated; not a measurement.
{"formula": "Gd2O2(CO3)", "space_group": "Cmcm", "property": "orbital make-up of the electronic states", "method": {"name": "r²SCAN, with Löwdin's projections of the states", "program": "our DFT code", "known_error": "In our tests on 61 crystals, our DFT code and VASP agreed within 0.05 eV on a centre and 1 point on a share nine times in ten, but another choice of orbitals often changes a share by 10 to 60% of itself, and typically moves a centre by 0.1 eV, or by 0.3 for an early metal's d and 0.7 for a metal's p."}, "notes": ["Our DFT code projects the states on free atoms' orbitals, made orthogonal by Löwdin's method, and our own script averages over energy, so counts and shares are approximate.", "A shell's centre is the mean energy of the middle 80% of its filled states, over all its element's atoms, and its marks are the means around their 10% and 90% points. Its count includes its share of the bonds, so a formally empty shell has one too.", "What a shell has below the lowest energy that is counted, as in the 2s bands of N, O and F, is left out, so its count can be short.", "r²SCAN puts Gd's filled 4f states about 3 eV too high, and its empty ones too low.", "Energies are from the valence-band top, and states are counted down to −12 eV. A shell may have gaps between its marks, so its centre is a mean and needn't be a level. Weight in a distant band can pull a mark far out, and the centre too.", "The shares of the highest filled and the lowest empty state are means over any states that are degenerate with them. Those within 0.3 eV can differ, since a flatter band nearby can outweigh that state.", "The rest of the states lies in shells that aren't named, such as most elements' outer s, or in no orbital, as between the atoms. Most metals' empty p shells aren't projected on, so their neighbours' counts and shares take in part of that weight.", "The d shell of Gd is wide enough to take in part of the neighbours' states, so its weight in the filled states can be too high.", "These states are calculated without spin–orbit coupling, which would split Gd 4f.", "The remaining notes are on the crystal's structure and ground state.", "The gap in r²SCAN is typically 20 to 30% too narrow, by our tests.", "r²SCAN can choose the wrong magnetic order, or give one to a crystal that really has none."], "values": {"filled_shells": {"Gd 5d": {"electrons_per_atom": 1.2, "centre_eV": -2.46, "lower_mark_eV": -6.1, "upper_mark_eV": -0.9}, "Gd 4f": {"electrons_per_atom": 7.1, "centre_eV": -2.28, "lower_mark_eV": -2.6, "upper_mark_eV": -1.6}, "C 2p": {"electrons_per_atom": 1.4, "centre_eV": -6.41, "lower_mark_eV": -7.0, "upper_mark_eV": -5.4}, "O 2p": {"electrons_per_atom": 4.8, "centre_eV": -2.51, "lower_mark_eV": -6.9, "upper_mark_eV": -0.5}}, "shares_within_0.3_eV_of_the_valence_band_top_percent": {"O 2p": 89, "Gd 4f": 7, "Gd 5d": 2, "the rest": 2}, "shares_within_0.3_eV_of_the_conduction_band_bottom_percent": {"Gd 4f": 75, "Gd 5d": 17, "O 2p": 3, "C 2p": 1, "the rest": 3}, "shares_of_the_highest_filled_state_percent": {"O 2p": 92, "Gd 4f": 5, "Gd 5d": 2, "the rest": 1}, "shares_of_the_lowest_empty_state_percent": {"Gd 5d": 51, "Gd 4f": 40, "O 2p": 6, "the rest": 3}}, "structure": {"cell": {"a": 3.826, "b": 6.915, "c": 15.305}, "sites": [["Gd", "8f", 0, 0.1651, 0.0939], ["C", "4c", 0, 0.428, 0.25], ["O", "4c", 0, 0.2444, 0.25], ["O", "8f", 0, 0.1638, 0.5574], ["O", "8f", 0, 0.4843, 0.6757]], "relaxed_in": "r²SCAN", "starting_structure": "a calculated one, made by putting other elements into a structure from the Materials Project or the Crystallography Open Database and relaxing it with the learned potential PET-OMat"}, "ground_state": {"method": "r²SCAN", "program": "our DFT code", "energy_above_hull_meV_per_atom": 0, "magnetic_order": "antiferromagnetic"}, "run_times": {"this_property": ["Our DFT code, r²SCAN single point with density of states (16 atoms, 192 k-points, 1,156-point k-mesh for the density of states, spin-polarised): 1.8 min on 16 vCPUs (AMD EPYC)."]}}